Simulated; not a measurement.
{"formula": "Rb2Na3ReO6", "space_group": "C2/m", "property": "point defect", "of": {"defect": "interstitial O"}, "method": {"name": "r²SCAN supercell at one k-point, searched from several starting structures in PBEsol, corrected for its size, and set against HSE06's band edges", "program": "VASP 6.6.1, with our DFT code for the band edges and the permittivity, and pydefect 0.10.1 for the correction"}, "notes": ["Charges from +4 to −2 were calculated, in a supercell of 48 atoms whose images lie 9.6 Å apart. There, at one mean-value k-point, away from Γ, VASP relaxed 23 defect structures with PBEsol, and then, with r²SCAN, the best at each charge that the defect held. A relaxation stops, often at its first step in the second functional, once it is predicted to gain under 4 meV more in the first or 8 meV in the second, and that gain is counted. One that runs out of steps may have up to 50 meV left. The size correction (after Kumagai and Oba) uses a static permittivity of 10.0 to 17.6 by axis.", "The band edges are HSE06's, by our DFT code, 3.5 eV apart. Aligned by the mean electrostatic potential, HSE06's valence-band top lies 0.73 eV below r²SCAN's, and its conduction-band bottom 0.31 eV above r²SCAN's, whose gap is 2.50 eV with the supercell's settings. These values leave out spin–orbit coupling, which narrows the ground state's gap by 0.05 eV. Unless it is said below, a deep level stays put while those edges move, so its depth changes by that edge's shift.", "Each charge's spin was chosen at a k-point that splits degenerate levels, and in PBEsol unless another came close there, so a higher one may be the true one. Only its likeliest places were calculated, so a lower one may have been missed. Only the nearest neighbours are listed, so longer bonds may be left out.", "The remaining notes are on the crystal's structure and ground state.", "The gap in r²SCAN is typically 20 to 30% too narrow, by our tests."], "caution": "Some of these results are doubtful; see the notes after them.", "structure": {"cell": {"a": 5.78, "b": 10.392, "c": 6.466, "beta": 115.15}, "sites": [["Rb", "4g", 0, 0.3251, 0], ["Na", "2a", 0, 0, 0], ["Na", "4h", 0, 0.1659, 0.5], ["Re", "2d", 0, 0.5, 0.5], ["O", "4i", 0.3033, 0, 0.6673], ["O", "8j", 0.2179, 0.371, 0.6952]], "relaxed_in": "r²SCAN", "starting_structure": "a calculated one from the Open Quantum Materials Database"}, "values": {"stable_charges": null, "transition_levels": null, "formation_energy_with_fermi_level_at_valence_band_top_eV": null, "formation_energy_with_fermi_level_in_mid_gap_eV": null}, "ground_state": {"method": "r²SCAN", "program": "our DFT code", "energy_above_hull_meV_per_atom": 43, "magnetic_order": "none"}, "notes_on_the_results": {"notes": ["The defect's levels aren't settled, since at a charge of −2 the whole cell rearranged. Started from the same rearrangement, the perfect supercell gains nothing that matters in PBEsol, so the rearrangement is the defect's own, and reaches too far for this cell.", "The study goes on without counting those runs of the defect, so none of the numbers below is settled. That leaves no calculated state at a charge of −2, though one there may be stable. It may lie far lower, so any formation energy below may be far too high, and any charge beyond those that were calculated is a guess. As the Fermi level rises through the gap, the defect's charge goes from +3 to +2, then +1, then 0. (+3/+2) lies 0.80 eV above the valence-band top and 2.74 eV below the conduction-band bottom. (+2/+1) lies 0.98 eV above the valence-band top and 2.56 eV below the conduction-band bottom. (+1/0) lies 1.66 eV above the valence-band top and 1.88 eV below the conduction-band bottom.", "At a charge of 0, it has 1 O at 1.47 Å. At a charge of +1, with one unpaired electron and 88% of the atoms' spin on two O, it has 1 O at 1.35 Å, and one Na atom has moved 0.9 Å away from it. At a charge of +2, it has 2 O at 1.45 to 1.51 Å, and one Na atom has moved 0.9 Å away from it. At a charge of +3, with one unpaired electron and 89% of the atoms' spin on two O, it has 1 O at 1.35 Å, and one O atom has moved 1.2 Å away from it.", "Formation energy, not settled: 1.56 eV with the Fermi level in mid-gap (−1.88 eV at the valence-band top and 1.56 eV at the conduction-band bottom), under the conditions of growth that favour the defect most, with a chemical potential, counted from the element at 0 K, of −1.10 eV for O, in equilibrium with O₂ gas at 1000 K and 1 bar. Under the conditions that favour it least, it costs 2.23 eV more. Where the energy is below zero, the defect would form until it had moved the Fermi level. These energies put the crystal 43 meV per atom above its competing phases of other formulas, so it is taken as level with them, which narrows the chemical potentials' range or fixes them.", "At a charge of +1 the defect can capture an electron from the conduction-band bottom, which frees 1.88 eV. Its luminescence isn't settled, since its levels aren't, so these numbers are only for information. The atoms then move, by 4.3 amu^½ Å in mass-weighted distance, and give 1.12 eV to phonons, so the emission peaks at 0.76 eV. Of that relaxation, 0.44 eV is the correction for the cell's size, mostly for the ions' polarisation beyond it. The motion and its forces are only those within the cell. By the forces that set off that motion, the phonons' mean energy is 80 meV, and so the Huang–Rhys factor is 14. That makes the band 0.70 eV wide at half its height in the cold, and 0.74 eV at 300 K. The two states' parabolas cross 0.13 eV up, which is the classical barrier to capture without light. Any error in HSE06's gap passes into these energies.", "At a charge of −2 at least one starting structure didn't settle, or rearranged the whole cell, and is left out.", "These further numbers aren't settled. A state at a charge of −2 isn't counted, since the whole cell rearranged. If it is counted, then by r²SCAN's own states, at +4, +3, +2, +1, 0, −1 and −2, (0/−2) lies 0.34 eV below the conduction-band bottom."], "on_the_method": {"known_error": "This sort of defect wasn't checked systematically, but donors' levels deeper than 0.1 eV were 0.4 eV from measured ones on average, and anion vacancies' 0.6 eV; formation energies were 0.5 eV off for Schottky and Frenkel pairs, nearly all in halides, and a like calculation of neutral oxygen vacancies was 0.8 eV off."}}, "run_times": {"this_property": ["Our DFT code, r²SCAN single point (12 atoms, 4×4×4 k-mesh): 11 s on 4 vCPUs (Intel Xeon).", "Our DFT code, HSE06 single point (12 atoms, 4×4×4 k-mesh): 22 s on 16 vCPUs (AMD EPYC).", "Our DFT code, r²SCAN single point with band energies (12 atoms, 5×5×5 k-mesh, bands at 4 k-points): 13 s on 4 vCPUs (Intel Xeon).", "Our DFT code, r²SCAN DFPT Γ-point phonons, permittivity and Born charges with their ground state (12 atoms, 100 k-points, further k-points of its own for the field's response): 41 s on 16 vCPUs (Intel Xeon).", "pydefect, finite-size charge corrections, 25 runs: 2 to 3 s each on 4 vCPUs, summing to 52 s.", "Its runs, timed or not, include those on the perfect crystal, and any on an element, but not those behind its hull of competing phases."]}}